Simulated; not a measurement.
{"formula": "Sr2GeBr6", "space_group": "P2_1/c", "property": "refractive index and optical absorption", "method": {"name": "r²SCAN+rVV10 by independent particles, moved to HSE06's gap, without excitons, local fields, phonons or spin–orbit coupling", "program": "dft", "known_error": "In our tests on 54 crystals with direct gaps over 1.2 eV, it missed the refractive index measured below the gap by 3% on average, while Abbe numbers were about a quarter too high, and absorption near the edge was often only half the measured."}, "notes": ["The onsets rest on HSE06's gap, which is too narrow in such halides, and leave out excitons, which lower a real edge and so take back part of that error. In our tests on five, that gap lay from 1.5 eV under the measured edge of absorption to 0.3 above it.", "The remaining notes are on the crystal's structure and ground state.", "The gap of a halide in r²SCAN+rVV10 is typically 25 to 35% too narrow, by our tests."], "values": {"refractive_index_at_long_wavelengths": 2.04, "electronic_permittivity": 4.18, "refractive_index_at_589_nm": 2.12, "refractive_index_at_589_nm_by_polarisation": {"at 17° from a": 2.1, "at 17° from c": 2.12, "along b": 2.13}, "birefringence_at_long_wavelengths": 0.027, "birefringence_at_589_nm": 0.031, "abbe_number": 19, "onset_of_direct_absorption_at_1_per_μm_eV": 4.19, "onset_above_band_gap_eV": 0.16, "onset_of_direct_absorption_at_10_per_μm_eV": 4.33, "direct_absorption_at_589_nm_per_μm": 0, "efficiency_of_an_ideal_solar_cell_0.5_μm_thick_by_direct_absorption_percent": 0.0}, "structure": {"cell": {"a": 6.884, "b": 7.938, "c": 12.044, "beta": 123.9}, "sites": [["Sr", "4e", 0.2905, 0.1121, 0.7487], ["Ge", "2a", 0, 0, 0], ["Br", "4e", 0.1318, 0.0338, 0.2614], ["Br", "4e", 0.2227, 0.6864, 0.0591], ["Br", "4e", 0.3992, 0.1761, 0.0629]], "relaxed_in": "r²SCAN+rVV10", "starting_structure": "a calculated one from the Alexandria database"}, "ground_state": {"method": "r²SCAN+rVV10", "program": "dft", "energy_above_hull_meV_per_atom": 11, "magnetic_order": "none"}, "notes_on_the_results": {"notes": ["Every transition is moved up by 0.58 eV, which makes the least direct gap 4.19 eV, as in HSE06. The band gap in HSE06 is 4.03 eV, and without phonons nothing is absorbed between the two.", "The transition across r²SCAN+rVV10's least direct gap, at Γ, is weak: its Kane energy 2|p|²/m is 0.70 eV, as a mean over polarisations. That is summed over the 2 transitions within about 0.03 eV of the lowest. The first transition at that point whose mean Kane energy is 1 eV or more lies 0.42 eV higher.", "Some polarisation reaches 1 per μm at 4.19 eV, and at 4.33 eV all of them do, a spread of 0.14 eV. The first polarisation lies at 11° from a and the last nearly perpendicular to the ab plane, 84° apart.", "Up to 11 eV, the mean ε₂, smoothed by 0.1 eV, has peaks of 4.9 at 5.0 eV, 7.8 at 6.1 eV and 5.3 at 8.0 eV."]}, "run_times": {"this_property": ["HSE06 single point with band energies (18 atoms, 12 k-points, bands at 7 k-points): 25 s on 16 vCPUs (Intel Xeon).", "r²SCAN+rVV10 single point with independent-particle optics (18 atoms, 36 k-points, 192 bands, k·p interpolation between the k-points): 72 s on 16 vCPUs (Intel Xeon).", "r²SCAN+rVV10 single point with independent-particle optics (18 atoms, 36 k-points, 1 k-point for the optics, 66 empty bands): 21 s on 16 vCPUs (Intel Xeon).", "Together these used 31 vCPU-minutes."]}}